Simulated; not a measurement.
{"formula": "Cs2H2SiP4O14", "space_group": "P-1", "property": "band gap under pressure", "method": {"name": "r²SCAN, from cells of slightly less and more volume with the shape and atoms relaxed, at 0 K", "program": "dft", "known_error": "In our tests of r²SCAN on nine mostly stiff crystals without moments, the gap's dE/d ln V was on average 1.0 eV from the measured one and its dE/dP 7 meV per GPa, though a soft crystal's error per GPa can be many times that."}, "notes": ["The remaining notes are on the crystal's structure and ground state.", "The gap in r²SCAN is typically 20 to 30% too narrow, by our tests."], "structure": {"cell": {"a": 9.153, "b": 9.254, "c": 9.542, "alpha": 94.78, "beta": 111.03, "gamma": 112.84}, "sites": [["Cs", "2i", 0.2876, 0.2595, 0.4631], ["Cs", "2i", 0.3072, 0.6716, 0.7814], ["H", "2i", 0.0221, 0.753, 0.3706], ["H", "2i", 0.4229, 0.0674, 0.8131], ["Si", "1a", 0, 0, 0], ["Si", "1c", 0, 0.5, 0], ["P", "2i", 0.1909, 0.1223, 0.8007], ["P", "2i", 0.2061, 0.6525, 0.3527], ["P", "2i", 0.2562, 0.8588, 0.1422], ["P", "2i", 0.2601, 0.3557, 0.0635], ["O", "2i", 0.0673, 0.1464, 0.6644], ["O", "2i", 0.0823, 0.6828, 0.4153], ["O", "2i", 0.0973, 0.517, 0.201], ["O", "2i", 0.1051, 0.9942, 0.8757], ["O", "2i", 0.1395, 0.4238, 0.9664], ["O", "2i", 0.1397, 0.9408, 0.1403], ["O", "2i", 0.1501, 0.2029, 0.1003], ["O", "2i", 0.1548, 0.6963, 0.0195], ["O", "2i", 0.3041, 0.8161, 0.3082], ["O", "2i", 0.3121, 0.0781, 0.7482], ["O", "2i", 0.3154, 0.2869, 0.9375], ["O", "2i", 0.3347, 0.6205, 0.4749], ["O", "2i", 0.4224, 0.4698, 0.1988], ["O", "2i", 0.4225, 0.964, 0.1335]], "relaxed_in": "r²SCAN", "starting_structure": "a measured one from the Crystallography Open Database"}, "values": {"gap_slope_with_pressure_meV_per_GPa": 148, "gap_slope_with_log_volume_eV": -3.16, "least_direct_gap_slope_with_log_volume_eV": -3.23, "hydrostatic_bulk_modulus_GPa": 21.4}, "ground_state": {"method": "r²SCAN", "program": "dft", "energy_above_hull_meV_per_atom": 0, "band_gap_eV": 6.04, "magnetic_order": "none"}, "notes_on_the_results": {"notes": ["With 2% less and more volume (steps of 0.02 in ln V), and the shape and atoms relaxed, the pressure changes by +0.46 and −0.39 GPa, which is a bulk modulus of 21.4 GPa. Each 1% of volume changes a by 0.20%, b by 0.17% and c by 0.27%, and the angles too.", "The r²SCAN gap changes by +63 meV when squeezed and by −63 meV when stretched, so dE/d ln V is −3.16 eV and dE/dP is 148.1 meV per GPa.", "The least direct gap changes by +65 meV when squeezed and by −64 meV when stretched, so its dE/d ln V is −3.23 eV and its dE/dP is 151.2 meV per GPa."]}, "run_times": {"this_property": ["r²SCAN relaxation in a fixed cell, 11 runs (46 atoms, 4×4×4 k-mesh): from 68 s (5 steps) to 2.0 min (7 steps) on 16 vCPUs (AMD EPYC), summing to 17 min.", "r²SCAN single point with band energies, 3 runs (46 atoms, bands at 64 k-points): from 32 s (3×3×3 k-mesh) to 37 s (18 k-points) on 16 vCPUs (AMD EPYC), summing to 1.7 min.", "Together these used 5.1 vCPU-hours."]}}